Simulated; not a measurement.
{"formula": "Fe2RuGe", "space_group": "Pmmm", "property": "electric field gradients and quadrupole couplings", "method": {"name": "r²SCAN", "program": "dft", "known_error": "In our tests on 74 crystals, none a known magnet or with a U, 83 quadrupole couplings lay typically 10% from the measured ones, but small ones can be far off, and in four salts with nearly degenerate d orbitals Fe's Mössbauer splittings were mostly 1.6 to 3 times too large."}, "notes": ["The gradients are for atoms at rest. Vzz is the tensor's principal value of largest size. A coupling is the size of eQVzz/h, for the isotope's tabulated quadrupole moment Q (Stone, IAEA, INDC(NDS)-0833, 2021). A site's number counts its element's sites in the structure's order.", "The gradients are those of the magnetic state, whose order, uneven filling of the orbitals or slight distortion can give a site a gradient or an asymmetry that the structure's symmetry forbids. Where it makes a site's atoms differ, the largest is given. An NQR line leaves out the hyperfine field of that order, which would split it.", "The remaining notes are on the crystal's structure and ground state.", "r²SCAN puts the magnetic metals Cr, Fe and Co too low in energy beside many of their compounds, so one that has been made can seem unstable, most of all where that element is among its competing phases.", "r²SCAN can give a metal moments that are too large, or that the real one lacks, and can choose the wrong order."], "caution": "Some of these results are doubtful; see the notes after them.", "values": {"sites": {"Fe1": {"Vzz_1e21_V_per_m2": -4.34, "asymmetry": 0.64}, "Fe2": {"Vzz_1e21_V_per_m2": -5.03, "asymmetry": 0.54}, "Ru": {"Vzz_1e21_V_per_m2": -4.89, "asymmetry": 0.66, "isotope": "101Ru", "quadrupole_coupling_size_MHz": 54.4, "highest_NQR_line_MHz": 15.2}, "Ge": {"Vzz_1e21_V_per_m2": -6.88, "asymmetry": 0.3, "Vzz_axis": "along b", "isotope": "73Ge", "quadrupole_coupling_size_MHz": 32.6, "highest_NQR_line_MHz": 5.39}}}, "structure": {"cell": {"a": 2.997, "b": 4.039, "c": 4.228}, "sites": [["Fe", "1a", 0, 0, 0], ["Fe", "1f", 0.5, 0.5, 0], ["Ru", "1d", 0.5, 0, 0.5], ["Ge", "1g", 0, 0.5, 0.5]], "relaxed_in": "r²SCAN", "starting_structure": "a calculated one from the Alexandria database"}, "ground_state": {"method": "r²SCAN", "program": "dft", "energy_above_hull_meV_per_atom": 98, "magnetic_order": "antiferromagnetic"}, "notes_on_the_results": {"notes": ["By Löwdin's projections, Ge's p orbital along the axis of Vzz holds 1.07 electrons, and the two across it 1.00 each on average. These counts move charge from anions to cations, so they compare only between sites with like neighbours, and to about 0.03 electron. In our tests an imbalance of under 0.2 electron followed the gradient poorly.", "At Fe1, Fe2 and Ru, a coarser mesh of k-points may change the gradient by up to a quarter, or by 0.04 × 10²¹ V/m² where it is small."]}, "run_times": {"this_property": ["r²SCAN single point with electric field gradients, 2 runs (8 atoms, spin-polarised): 54 s (1,836 k-points) and 61 s (3,724 k-points) on 16 vCPUs (Intel Xeon).", "r²SCAN single point (8 atoms, 1,920 k-points, spin-polarised): 63 s on 16 vCPUs (Intel Xeon).", "Together these used 47 vCPU-minutes."]}}